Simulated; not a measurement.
{"formula": "SrMnO3", "space_group": "C222_1", "property": "a calculation that gave no result", "of": {"calculation": "magnetocrystalline anisotropy", "settings": {"functional": "r2SCAN", "self-consistent": false}}, "method": {"name": "magnetocrystalline anisotropy, for the crystal as relaxed in r²SCAN+U (U = 1.7 eV on Mn)", "program": "dft"}, "notes": ["The remaining notes are on the crystal's structure and ground state.", "In our tests on oxides, the gap in r²SCAN with a U missed measured ones by 0.5 eV on average, and was about as often too wide as too narrow.", "r²SCAN+U can choose the wrong magnetic order, or give one to a crystal that really has none."], "structure": {"cell": {"a": 5.452, "b": 9.434, "c": 9.085}, "sites": [["Sr", "4a", 0.0167, 0, 0], ["Sr", "4b", 0, 0.3359, 0.25], ["Mn", "8c", 0.0156, 0.3329, 0.887], ["O", "4a", 0.5344, 0, 0], ["O", "4b", 0, 0.8193, 0.25], ["O", "8c", 0.2153, 0.2498, 0.4867], ["O", "8c", 0.227, 0.4086, 0.7382]], "relaxed_in": "r²SCAN+U (U = 1.7 eV on Mn)", "starting_structure": "a calculated one from the Materials Project"}, "ground_state": {"method": "r²SCAN+U", "program": "dft", "energy_above_hull_meV_per_atom": 0, "magnetic_order": "antiferromagnetic"}, "notes_on_the_results": {"notes": ["The anisotropy is not settled, since the spins' response to spin–orbit coupling comes out unstable. An unstable response may be the method's fault, or the calculated collinear order may be no minimum."]}, "run_times": {"this_calculation": ["r²SCAN single point with force-theorem magnetic anisotropy, stopped by an error, 3 runs (20 atoms, 63 k-points, spin-polarised): 64 to 73 s each on 16 vCPUs (AMD EPYC), summing to 3.4 min."]}}